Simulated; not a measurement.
{"series": "Capture at the levels of Ta_Al in α-Al₂O₃", "what_changes": "the charge", "about": "These values are gathered from the members' own records, and the series may have further members that aren't given here. A pair of members is compared in the methods that have both. The methods disagree on it if two put it in opposite orders, each by more than any stated margin, and it's otherwise too close to tell if one is within that margin. Signs are counted likewise. A percentage is null where the mean size is within the margin. Agreement between methods doesn't show that they're right.", "quantities": [{"quantity": "the level above the valence band, in eV", "methods_and_checks": ["DFT, in supercells of 120 to 224 sites, with the screened hybrid HSE06, r²SCAN with 1/ε∞ of exact exchange (DD-r²SCAN), the middle-range hybrid HISS and plain r²SCAN. Each has its own band edges and its own curves, along the line between the two charges' minima. A small v is a vacancy. HSE06's levels passed their lab check, missing 55 measured ones, mostly in Si, Ge and GaN, by 0.13 eV on average (10% of the gap), while HISS's and r²SCAN's failed it. HSE06's differences within a host missed by 0.14 eV, nearly their own mean size, its only three in oxides were about 0.4 eV too shallow, and no gate oxide or silicon nitride was checked."], "members": [{"member": "(+2/+1)", "HSE06": 4.42, "DD-r²SCAN": 5.31, "HISS": 4.92, "r²SCAN": 3.72}, {"member": "(+1/0)", "HSE06": 5.53, "DD-r²SCAN": 6.47, "HISS": 6.14, "r²SCAN": 4.76}, {"member": "(0/-1)", "HSE06": 6.75, "DD-r²SCAN": 7.81, "HISS": 7.48, "r²SCAN": 5.97}, {"member": "(-1/-2)", "note": "Its own record has further notes.", "HSE06": 7.79, "DD-r²SCAN": 9.08, "HISS": 8.65, "r²SCAN": 6.99}], "agreement": {"margin": 0.03, "all methods": {"on_each_member's_sign": {"agree": 4, "disagree": 0}, "on_each_pair's_order": {"agree": 6, "disagree": 0}}, "DD-r²SCAN against HSE06": {"on_each_member's_sign": {"agree": 4, "disagree": 0}, "on_each_pair's_order": {"agree": 6, "disagree": 0}, "mean_difference": 1.04, "mean_absolute_difference_as_percent_of_the_mean_size": 17.1, "mean_absolute_difference_in_changes_between_members_as_percent_of_their_mean_size": 11.7}, "HISS against HSE06": {"on_each_member's_sign": {"agree": 4, "disagree": 0}, "on_each_pair's_order": {"agree": 6, "disagree": 0}, "mean_difference": 0.675, "mean_absolute_difference_as_percent_of_the_mean_size": 11.0, "mean_absolute_difference_in_changes_between_members_as_percent_of_their_mean_size": 10.6}, "r²SCAN against HSE06": {"on_each_member's_sign": {"agree": 4, "disagree": 0}, "on_each_pair's_order": {"agree": 6, "disagree": 0}, "mean_difference": -0.763, "mean_absolute_difference_as_percent_of_the_mean_size": 12.5, "mean_absolute_difference_in_changes_between_members_as_percent_of_their_mean_size": 2.7}}}, {"quantity": "the mean of the two charges' relaxation energies, in eV", "methods_and_checks": ["DFT, in supercells of 120 to 224 sites, with the screened hybrid HSE06, r²SCAN with 1/ε∞ of exact exchange (DD-r²SCAN), the middle-range hybrid HISS and plain r²SCAN. Each has its own band edges and its own curves, along the line between the two charges' minima. A small v is a vacancy. These missed their lab check: 20 in HSE06, mostly in GaN, were too large by 0.17 eV on average (53% of their mean), as an offset and not a factor, though changes within a host were good to 28%."], "members": [{"member": "(+2/+1)", "HSE06": 1.22, "DD-r²SCAN": 1.3, "HISS": 1.29, "r²SCAN": 1.19}, {"member": "(+1/0)", "HISS": 1.23, "r²SCAN": 1.16}, {"member": "(0/-1)", "HSE06": 1.1, "DD-r²SCAN": 1.13, "HISS": 1.15, "r²SCAN": 1.07}, {"member": "(-1/-2)", "note": "Its own record has further notes. HSE06's, DD-r²SCAN's, HISS's and r²SCAN's rest on an extended curve."}]}, {"quantity": "the classical barrier to capturing an electron, in eV, where the level is in the gap and the curves give one under 2.5", "methods_and_checks": ["DFT, in supercells of 120 to 224 sites, with the screened hybrid HSE06, r²SCAN with 1/ε∞ of exact exchange (DD-r²SCAN), the middle-range hybrid HISS and plain r²SCAN. Each has its own band edges and its own curves, along the line between the two charges' minima. A small v is a vacancy. These missed their lab check: half of 16 in HSE06 were 0.12 to 2.3 eV where the measured activation energy is under 0.09, so a high one doesn't show that the real capture is slow."], "members": [{"member": "(+2/+1)", "note": "HSE06's, HISS's and r²SCAN's rest on an extended curve."}, {"member": "(+1/0)", "note": "r²SCAN's rests on an extended curve."}, {"member": "(0/-1)", "HSE06": 0.02, "r²SCAN": 0.0}, {"member": "(-1/-2)", "note": "Its own record has further notes. DD-r²SCAN's rests on an extended curve."}]}]}